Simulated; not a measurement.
{"formula": "In4AsP3", "space_group": "Amm2", "property": "point defect", "of": {"defect": "C on P's site", "site": ["P", "4d", 0, 0.2493, 0.6208]}, "method": {"name": "HSE06 supercell at one k-point, with the atoms held where r²SCAN+rVV10 left them after a search in PBEsol, and corrected for its size", "program": "VASP 6.6.1, with our DFT code for the band gap and the permittivities, and pydefect 0.10.1 for the correction", "known_error": "Only two deep acceptors' levels were checked, which were 0.06 and 0.13 eV deeper than measured."}, "notes": ["Charges from +1 to −3 were calculated, in a supercell of 48 atoms whose images lie 11.1 Å apart. There, at one mean-value k-point, away from Γ, VASP relaxed 16 defect structures with PBEsol, and then, with r²SCAN+rVV10, the best at each charge that the defect held. A relaxation stops, often at its first step in the second functional, once it is predicted to gain under 4 meV more in the first or 8 meV in the second, and that gain is counted. One that runs out of steps may have up to 50 meV left. The size correction (after Kumagai and Oba) uses a static permittivity of 13.1 to 13.2 by axis. Of two sites it is on the one that is lowest at a charge of −1, by 0.02 eV in PBEsol. Its other charges were started only there, and on another site its levels may differ.", "Only the nearest neighbours are listed, so longer bonds may be left out.", "A shallow level's depth isn't the hybrid's own, since the model takes its mass and permittivity from the study in r²SCAN."], "caution": "Some of these results are doubtful; see the notes after them.", "values": {"host_band_gap_eV": 1.1, "stable_charges": [0, -1], "transition_levels": [{"charges": "0/-1", "above_valence_band_eV": 0.02, "below_conduction_band_eV": 1.08, "kind": "shallow acceptor"}]}, "structure": {"cell": {"a": 4.195, "b": 8.392, "c": 11.87}, "sites": [["In", "2a", 0, 0, 0], ["In", "2a", 0, 0, 0.4955], ["In", "4e", 0.5, 0.2456, 0.2438], ["As", "2b", 0.5, 0, 0.8704], ["P", "2b", 0.5, 0, 0.371], ["P", "4d", 0, 0.2493, 0.6208]], "relaxed_in": "r²SCAN+rVV10", "starting_structure": "a calculated one from the Materials Project"}, "ground_state": {"method": "r²SCAN+rVV10", "program": "our DFT code", "energy_above_hull_meV_per_atom": 4, "magnetic_order": "none"}, "notes_on_the_results": {"notes": ["VASP then ran HSE06 on two of the defect's structures and on the perfect cell, with the atoms held. Those are the states that were stable in r²SCAN or might become so, and the hybrid hasn't tested any other charge. The valence-band top is the perfect cell's highest level, moved by r²SCAN's step from its k-point to the true top, and the gap of 1.1 eV is HSE06's by our DFT code.", "As the Fermi level rises through the gap, the defect's charge goes from 0 to −1. (0/−1) is shallow: no deeper state of its hole was found, and a hydrogen-like model with a calculated band mass of 0.3 free-electron masses binds it by roughly 0.023 eV. No positive state was found to be stable in the gap.", "Counting from the valence-band top, the study from r²SCAN+rVV10's energies, in the same gap, has (0/−1) shallow, about 0.023 eV from the valence-band top by a hydrogen-like model.", "At a charge of −1, it has 4 In at 2.23 Å, where P had 4 In at 2.56 Å.", "In HSE06 some of the charge is in a band at a charge of 0, so that state is left out.", "These further numbers aren't settled. A state at a charge of 0 isn't counted, since some of the charge is in a band. If it is counted, then by HSE06's own states, at 0 and −1, (0/−1) lies 0.12 eV above the valence-band top. The energy of so spread a hole depends on the cell. At its one k-point, the perfect crystal's highest filled level lies 0.18 eV below the valence-band top, and the hole gains up to 0.10 eV by exchange with itself.", "The remaining notes are on the crystal's structure and ground state.", "At its size, the gap in r²SCAN+rVV10 is typically 20 to 40% too narrow, by our tests, and can be under half the real one."]}, "run_times": {"this_property": ["Our DFT code, r²SCAN single point, 2 runs (8 atoms): 9 s (54 k-points) and 14 s (225 k-points) on 4 vCPUs (AMD EPYC).", "Our DFT code, r²SCAN single point with band energies (8 atoms, 120 k-points, bands at 124 k-points): 11 s on 16 vCPUs (AMD EPYC).", "Our DFT code, r²SCAN single point with band energies, 2 runs (8 atoms, bands at 4 k-points): 7 s (96 k-points) and 10 s (120 k-points) on 4 vCPUs (AMD EPYC).", "Our DFT code, HSE06 single point with band energies (8 atoms, 105 k-points, bands at 1 k-point): 61 s on 16 vCPUs (AMD EPYC).", "Our DFT code, r²SCAN DFPT Γ-point phonons, permittivity and Born charges with their ground state (8 atoms, 225 k-points, further k-points of its own for the field's response): 78 s on 16 vCPUs (AMD EPYC).", "pydefect, finite-size charge corrections, 16 runs: 2 to 3 s each on 4 vCPUs (AMD EPYC), summing to 42 s.", "Its runs, timed or not, include those on the perfect crystal, and the semilocal search for the defect's structures."]}}